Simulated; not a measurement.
{"formula": "BaPtO3", "space_group": "C2/m", "property": "Bader charges", "method": {"name": "r²SCAN, with Bader's analysis of the density", "program": "our DFT code", "known_error": "In our tests on over 100 crystals, our DFT code's and VASP's mean charges of an element differed by 0.01 e in the median, and by about 0.3 e at most, in perchlorates, where our DFT code's match a calculation with all the electrons."}, "notes": ["Sites are numbered by element in the order of the structure's list, and are given only where an element's atoms differ by 0.05 e or more.", "A Bader charge is not an oxidation state: in a salt it's usually smaller, and in an alloy it also counts how the atoms share the space.", "Our own script averages the atoms' charges, and gives any maximum of the density on a bond between two like atoms of a non-metal or metalloid to those atoms.", "The values leave out spin–orbit coupling.", "The remaining notes are on the crystal's structure and ground state.", "In our tests on compounds of Rh, Ir, Pd, Pt or Au with oxygen or a halogen, the gap in r²SCAN was typically 30 to 50% narrower than HSE06's, which may itself be too wide.", "With spin–orbit coupling a gap in r²SCAN is usually too narrow, so it needn't be nearer the real one than the gap without."], "caution": "The crystal's structure or ground state is in some doubt; see the notes after the results.", "structure": {"cell": {"a": 10.002, "b": 5.716, "c": 15.691, "beta": 102.76}, "sites": [["Ba", "4i", 0.1256, 0, 0.4285], ["Ba", "4i", 0.2977, 0, 0.7521], ["Ba", "4i", 0.3425, 0, 0.0789], ["Pt", "2a", 0, 0, 0], ["Pt", "2d", 0, 0.5, 0.5], ["Pt", "4i", 0.0193, 0, 0.1791], ["Pt", "4i", 0.3984, 0, 0.3207], ["O", "4i", 0.1424, 0, 0.9262], ["O", "4i", 0.186, 0, 0.2803], ["O", "4i", 0.4091, 0, 0.6046], ["O", "8j", 0.087, 0.2239, 0.0985], ["O", "8j", 0.0866, 0.2587, 0.7719], ["O", "8j", 0.1213, 0.2725, 0.5822]], "relaxed_in": "r²SCAN", "starting_structure": "a calculated one from the Alexandria database"}, "values": {"mean_charges_e": {"Ba": 1.63, "Pt": 1.48, "O": -1.04}, "charges_of_unlike_sites_e": {"Pt1": 1.42, "Pt2": 1.41, "Pt3": 1.51, "Pt4": 1.51, "O1": -1.02, "O2": -1.09, "O3": -1.01, "O4": -1.0, "O5": -1.08, "O6": -1.03}, "mean_basin_volumes_Å3": {"Ba": 22.7, "Pt": 12.8, "O": 12.5}}, "ground_state": {"method": "r²SCAN", "program": "our DFT code", "energy_above_hull_meV_per_atom": 29, "magnetic_order": "none"}, "notes_on_the_results": {"notes": ["The remaining notes are on the crystal's structure and ground state.", "The crystal lies 29 meV per atom above another structure of this formula, one built by analogy with a form of BaMnO₃, in space group P6_3cm.", "The ground state's band edges weren't searched for again with spin–orbit coupling, so its gap with that may be too wide."]}, "run_times": {"this_property": ["Our DFT code, r²SCAN single point with Bader charges (30 atoms, 98 k-points): 20 s on 16 vCPUs (Intel Xeon)."]}}